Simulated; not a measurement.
{"formula": "CsNaZrCl6", "space_group": "P-31c", "property": "band gap", "method": {"name": "HSE06, without phonons or spin–orbit coupling, but for the values that name the coupling", "program": "dft"}, "structure": {"cell": {"a": 6.884, "c": 14.897}, "sites": [["Cs", "2b", 0, 0, 0], ["Na", "2c", "1/3", "2/3", 0.25], ["Zr", "2d", "2/3", "1/3", 0.25], ["Cl", "12i", 0.0301, 0.3864, 0.653]], "relaxed_in": "r²SCAN+rVV10", "starting_structure": "a calculated one from the Alexandria database"}, "values": {"band_gap_eV": 5.2, "gap_type": "direct", "valence_top_at": "M", "conduction_bottom_at": "M", "least_direct_gap_eV": 5.2, "band_gap_with_spin_orbit_eV": 5.18}, "ground_state": {"method": "r²SCAN+rVV10", "program": "dft", "energy_above_hull_meV_per_atom": 49, "band_gap_eV": 4.27, "magnetic_order": "none"}, "notes_on_the_results": {"notes": ["The gap with spin–orbit coupling is HSE06's, less the 0.02 eV that the coupling takes from the gap in r²SCAN on this structure."], "on_the_method": {"known_error": "In our tests on ten ionic halides to which it gave 4 to 6 eV, HSE06 was 1.1 to 2.6 eV narrower than the measured band gap."}}, "run_times": {"this_property": ["HSE06 single point with band energies (18 atoms, 12 k-points, bands at 2 k-points): 38 s on 16 vCPUs (Intel Xeon).", "r²SCAN single point, 2 runs (18 atoms): 17 s (75 k-points) and 21 s (32 k-points) on 4 vCPUs (Intel Xeon).", "r²SCAN single point with band energies (18 atoms, 32 k-points, bands at 29 k-points): 22 s on 16 vCPUs (Intel Xeon).", "r²SCAN single point with band energies (18 atoms, 32 k-points, bands at 10 k-points): 25 s on 4 vCPUs (Intel Xeon).", "r²SCAN+SOC single point with band energies (18 atoms, 32 k-points, with a search for the band edges over many further k-points): 24 s on 16 vCPUs (Intel Xeon).", "Together these used 27 vCPU-minutes.", "Of these, the runs added for a study of the band edges with spin–orbit coupling (methods run: r²SCAN, r²SCAN+SOC) used 16 vCPU-minutes.", "A calculation may also rest on runs that weren't added for it."]}}